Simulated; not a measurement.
{"formula": "Ba3In2P4", "space_group": "C2/c", "property": "self-trapping of a carrier as a small polaron", "of": {"carrier": "electron"}, "method": {"name": "r²SCAN+rVV10 supercell at one k-point, searched from several distortions in PBEsol, with the carrier's self-interaction avoided by taking its energy from an orbital of the distorted, neutral cell and its forces from a run with a twentieth of it", "program": "VASP 6.6.1, with our DFT code for the permittivities", "known_error": "In 34 cases in oxides and halides, of which only three were free holes, it agreed with measurement on whether a carrier traps itself."}, "notes": ["A starting distortion around a single atom was calculated for Ba and In, and for no other element.", "Only a few of the crystal's bonds and sites were distorted, so a trap elsewhere isn't ruled out.", "The remaining notes are on the crystal's structure and ground state.", "The gap in r²SCAN+rVV10 is typically 20 to 30% too narrow, by our tests."], "caution": "The crystal's structure or ground state is in some doubt; see the notes after the results.", "structure": {"cell": {"a": 14.012, "b": 10.871, "c": 7.07, "beta": 90.14}, "sites": [["Ba", "4e", 0, 0.0989, 0.25], ["Ba", "8f", 0.1225, 0.3705, 0.5438], ["In", "8f", 0.2037, 0.1224, 0.9158], ["P", "8f", 0.1162, 0.3253, 0.027], ["P", "8f", 0.1581, 0.0854, 0.568]], "relaxed_in": "r²SCAN+rVV10", "starting_structure": "a calculated one from the Materials Project"}, "values": {"trapping_energy_eV": 0.0}, "ground_state": {"method": "r²SCAN+rVV10", "program": "our DFT code", "energy_above_hull_meV_per_atom": 0, "magnetic_order": "none"}, "notes_on_the_results": {"notes": ["The supercell has 54 atoms, and its images lie 10.9 Å apart. In that cell, at one mean-value k-point, away from Γ, VASP relaxed four starting distortions with PBEsol, in which none bound the electron, and then the likeliest of them with r²SCAN+rVV10. In r²SCAN+rVV10, at that k-point, the undistorted cell's lowest empty orbital is 74% on Ba, 17% on In and 9% on P, counting only what lies within spheres about the atoms, which would miss much of it if it is s-like.", "No self-trapped electron was found. From the likeliest starting structure it spread too far to count as localised in both functionals, even when the forces that it exerts on the atoms were artificially increased. So the trapping energy is given as 0. A large polaron, wider than the cell, isn't ruled out.", "The remaining notes are on the crystal's structure and ground state.", "Learned potentials relaxed some other structures of this formula and put them higher, and DFT didn't calculate them, so one may still be lower."]}, "run_times": {"this_property": ["Our DFT code, r²SCAN single point (18 atoms, 24 k-points): 9 s on 4 vCPUs (AMD EPYC).", "Our DFT code, r²SCAN single point (18 atoms, 90 k-points): 9 s on 16 vCPUs (AMD EPYC).", "Our DFT code, r²SCAN single point with band energies, 3 runs (18 atoms, 24 k-points): from 9 s (bands at 15 k-points) to 17 s (bands at 58 k-points) on 16 vCPUs (AMD EPYC), summing to 36 s.", "Our DFT code, r²SCAN DFPT Γ-point phonons, permittivity and Born charges with their ground state (18 atoms, 30 k-points, further k-points of its own for the field's response): 2.4 min on 16 vCPUs (AMD EPYC).", "pydefect, finite-size charge corrections: 3 s on 4 vCPUs (Intel Xeon)."]}}